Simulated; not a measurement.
{"formula": "BaLa2In2S7", "space_group": "Pbam", "property": "the band gap in LAK, TASK, mTASK or HLE17, semilocal stand-ins for a hybrid", "method": {"name": "a meta-GGA made for gaps, starting from the crystal as relaxed in r²SCAN", "program": "VASP 6.6.1", "settings": {"functional": "LAK"}, "run_in": "LAK", "in_general": "Each meta-GGA is self-consistent on the ground state's structure and magnetic order, without spin–orbit coupling. Against measured gaps, our mean signed errors for s–p semiconductors and for insulators over 4.5 eV were: TASK +0.1 and −0.5 eV, mTASK +0.4 and +0.5, LAK −0.2 and −2.4, HLE17 −0.3 and −1.7, and r²SCAN −0.6 and −2.5. All were low for oxides with empty d shells, and TASK averaged −0.7 in oxides and fluorides. VASP gives the levels, and our own scripts find the band edges. Any check in GPAW calls Libxc through a wrapper of our own for LAK and HLE17, and makes some of its PAW files afresh."}, "structure": {"cell": {"a": 11.678, "b": 12.505, "c": 4.09}, "sites": [["Ba", "2a", 0, 0, 0], ["La", "4g", 0.1195, 0.3551, 0], ["In", "4h", 0.2087, 0.6212, 0.5], ["S", "2d", 0, 0.5, 0.5], ["S", "4g", 0.1402, 0.7141, 0], ["S", "4h", 0.0861, 0.1944, 0.5], ["S", "4h", 0.2136, 0.9373, 0.5]], "relaxed_in": "r²SCAN", "starting_structure": "a calculated one from the Open Quantum Materials Database"}, "values": {"band_gap_in_LAK_in_eV": 2.11, "excess_of_the_least_direct_gap_over_the_band_gap_in_LAK_in_eV": 0}, "notes_on_the_results": {"notes": ["Band gap in LAK, by VASP, on the structure that r²SCAN gave: 2.11 eV, direct, at Γ.", "Band gap in r²SCAN itself, by our DFT code in the ground state: 1.77 eV, direct, at Γ."]}, "run_times": {"this_calculation": ["VASP, LAK ground state and band-edge search (24 atoms, 20 k-points): 46 min on 16 vCPUs (AMD EPYC)."]}}